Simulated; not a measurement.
{"formula": "La8Ir3AsTe4", "space_group": "R-3m", "property": "Bader charges", "method": {"name": "r²SCAN+rVV10, with Bader's analysis of the density", "program": "our DFT code", "known_error": "In our tests on over 100 crystals, our DFT code's and VASP's mean charges of an element differed by 0.01 e in the median, and by about 0.3 e at most, in perchlorates, where our DFT code's match a calculation with all the electrons."}, "notes": ["A Bader charge is not an oxidation state: in a salt it's usually smaller, and in an alloy it also counts how the atoms share the space.", "Our own script averages the atoms' charges, and gives any maximum of the density on a bond between two like atoms of a non-metal or metalloid to those atoms.", "Electrons between the atoms, as in an electride, count as an atom's unless the density has a maximum there.", "The values leave out spin–orbit coupling."], "caution": "The crystal's structure or ground state is in some doubt; see the notes after the results.", "structure": {"cell": {"a": 8.651, "c": 22.64}, "sites": [["La", "6c", 0, 0, 0.2377], ["La", "18h", 0.1611, 0.8389, 0.0965], ["Ir", "9d", 0.5, 0, 0.5], ["As", "3b", 0, 0, 0.5], ["Te", "3a", 0, 0, 0], ["Te", "9e", 0.5, 0, 0]], "relaxed_in": "r²SCAN+rVV10", "starting_structure": "a calculated one from the Alexandria database"}, "values": {"mean_charges_e": {"La": 1.55, "Ir": -1.88, "As": -1.69, "Te": -1.27}, "mean_basin_volumes_Å3": {"La": 23.0, "Ir": 34.2, "As": 34.2, "Te": 42.0}}, "ground_state": {"method": "r²SCAN+rVV10", "program": "our DFT code", "energy_above_hull_meV_per_atom": 33, "magnetic_order": "ferromagnetic", "kind_of_order_is_decided_in_this_method": false}, "notes_on_the_results": {"notes": ["The remaining notes are on the crystal's structure and ground state.", "The magnetic order is undecided, since a rougher run with opposed spins, which are slight within the atomic spheres, ended near or below parallel spins and wasn't followed up. DFT often gives a metal weak moments that the real one lacks, so this one's may not be real."]}, "run_times": {"this_property": ["Our DFT code, r²SCAN+rVV10 single point with Bader charges (16 atoms, 448 k-points, spin-polarised): 1.9 min on 16 vCPUs (AMD EPYC)."]}}